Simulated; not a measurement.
{"formula": "SrAg4Al9", "space_group": "I4/mcm", "property": "electric field gradients and quadrupole couplings", "method": {"name": "r²SCAN", "program": "dft", "known_error": "In our tests on 74 crystals, 83 quadrupole couplings of various elements lay typically 10% from the measured ones, and within 25% four times in five, though small ones can be far off."}, "notes": ["The gradients are for atoms at rest. Vzz is the tensor's principal value of largest size. A coupling is the size of eQVzz/h, for the isotope's tabulated quadrupole moment Q (Stone, IAEA, INDC(NDS)-0833, 2021). A site's number counts its element's sites in the structure's order."], "caution": "Some of these results are doubtful; see the notes after them.", "structure": {"cell": {"a": 8.888, "c": 13.098}, "sites": [["Sr", "4a", 0, 0, 0.25], ["Ag", "16l", 0.1748, 0.6748, 0.1245], ["Al", "4d", 0, 0.5, 0], ["Al", "16k", 0.0667, 0.2036, 0], ["Al", "16l", 0.1217, 0.6217, 0.3224]], "relaxed_in": "r²SCAN", "starting_structure": "a calculated one from the Alexandria database"}, "values": {"sites": {"Sr": {"Vzz_1e21_V_per_m2": 0.92, "asymmetry": 0.0, "isotope": "87Sr", "quadrupole_coupling_size_MHz": 6.81, "highest_NQR_line_MHz": 1.14}, "Ag": {"Vzz_1e21_V_per_m2": -3.73, "asymmetry": 0.76}, "Al1": {"Vzz_1e21_V_per_m2": -1.21, "asymmetry": 0.07, "Vzz_axis": "at right angles to c", "isotope": "27Al", "quadrupole_coupling_size_MHz": 4.29, "highest_NQR_line_MHz": 1.28}, "Al2": {"Vzz_1e21_V_per_m2": -0.95, "asymmetry": 0.29, "Vzz_axis": "at right angles to c (towards a neighbouring Al)", "isotope": "27Al", "quadrupole_coupling_size_MHz": 3.38, "highest_NQR_line_MHz": 0.997}, "Al3": {"Vzz_1e21_V_per_m2": -0.52, "asymmetry": 0.48, "Vzz_axis": "at 41° to its shortest bond (to Ag)", "isotope": "27Al", "quadrupole_coupling_size_MHz": 1.83, "highest_NQR_line_MHz": 0.527}}}, "ground_state": {"method": "r²SCAN", "program": "dft", "energy_above_hull_meV_per_atom": 37, "magnetic_order": "none"}, "notes_on_the_results": {"notes": ["At Al1, a coarser mesh of k-points changes the gradient by 9%.", "At Al3, a coarser mesh of k-points changes the gradient by 14%.", "By Löwdin's projections, Al1's p orbital along the axis of Vzz holds 0.76 electrons, and the two across it 0.81 each on average; Al2's p orbital along the axis of Vzz holds 0.74 electrons, and the two across it 0.79 each on average; Al3's p orbital along the axis of Vzz holds 0.75 electrons, and the two across it 0.79 each on average. These counts move charge from anions to cations, so they compare only between sites with like neighbours, and to about 0.03 electron. In our tests an imbalance of under 0.2 electron followed the gradient poorly.", "At Sr and Ag, a coarser mesh of k-points may change the gradient by up to a quarter, or by 0.04 × 10²¹ V/m² where it is small."]}, "run_times": {"this_property": ["r²SCAN single point with electric field gradients, 2 runs (28 atoms): 8 s (5×5×5 k-mesh) and 15 s (200 k-points) on 16 vCPUs.", "r²SCAN single point (28 atoms, 200 k-points): 11 s on 16 vCPUs (AMD EPYC).", "Together these used 9.1 vCPU-minutes."]}}